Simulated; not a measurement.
{"formula": "Cs3KCr2O8", "space_group": "P-3m1", "property": "band gap", "method": {"name": "HSE06, without phonons or spin–orbit coupling, but for the values that name the coupling", "program": "dft", "known_error": "We have no test on chromates, and in our tests on 35 oxides of other early transition metals with wide gaps, HSE06 lay 1.0 eV above the measured edge of absorption on average."}, "notes": ["The chromate ion also absorbs light below this gap, by an excitation within the ion, so the gap is no edge of absorption."], "structure": {"cell": {"a": 6.309, "c": 8.255}, "sites": [["Cs", "1a", 0, 0, 0], ["Cs", "2d", "1/3", "2/3", 0.3281], ["K", "1b", 0, 0, 0.5], ["Cr", "2d", "1/3", "2/3", 0.7741], ["O", "2d", "1/3", "2/3", 0.9705], ["O", "6i", 0.1915, 0.8085, 0.7051]], "relaxed_in": "r²SCAN", "starting_structure": "a calculated one from the Alexandria database"}, "values": {"band_gap_eV": 4.55, "gap_type": "indirect", "valence_top_at": "K", "conduction_bottom_at": "M", "least_direct_gap_eV": 4.58, "least_direct_gap_at": "K", "band_gap_with_spin_orbit_eV": 4.55}, "ground_state": {"method": "r²SCAN", "program": "dft", "energy_above_hull_meV_per_atom": 5, "band_gap_eV": 3.38, "magnetic_order": "none"}, "notes_on_the_results": {"notes": ["Spin–orbit coupling doesn't change the gap in r²SCAN on this structure, and so is taken not to change HSE06's."]}, "run_times": {"this_property": ["HSE06 single point with band energies (14 atoms, 18 k-points, bands at 2 k-points): 16 s on 16 vCPUs (Intel Xeon).", "r²SCAN+SOC single point with band energies (14 atoms, 36 k-points, with a search for the band edges over many further k-points): 8 s on 16 vCPUs (AMD EPYC).", "Together these used 6.4 vCPU-minutes.", "Of these, the runs added for a study of the band edges with spin–orbit coupling (methods run: r²SCAN+SOC) used 2.1 vCPU-minutes.", "A calculation may also rest on runs that weren't added for it."]}}